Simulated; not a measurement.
{"formula": "Hg4BeSe5", "space_group": "I-4", "property": "point defect", "of": {"defect": "Se vacancy", "site": ["Se", "2c", 0, 0.5, 0.25]}, "method": {"name": "HSE06 supercell at one k-point, with the atoms held where r²SCAN+rVV10 left them after a search in PBEsol, and corrected for its size", "program": "VASP 6.6.1, with our DFT code for the band gap and the permittivities, and pydefect 0.10.1 for the correction", "known_error": "Seven anion vacancies' levels were 0.5 eV from measured ones on average."}, "notes": ["Charges from +2 to 0 were calculated, in a supercell of 50 atoms whose images lie 11.1 Å apart. There, at one mean-value k-point, away from Γ, VASP relaxed eight defect structures with PBEsol, and then, with r²SCAN+rVV10, the best at each charge that the defect held. A relaxation stops, often at its first step in the second functional, once it is predicted to gain under 4 meV more in the first or 8 meV in the second, and that gain is counted. One that runs out of steps may have up to 50 meV left. The size correction (after Kumagai and Oba) uses a static permittivity of 18.8 to 20.0 by axis, from our DFT code's perturbation theory with r²SCAN. That functional gives this crystal a direct gap of only 0.16 eV, so the permittivity is a rough one, from a coarse k-mesh that avoids the points of high symmetry. Of two sites it is on the one that is lowest at a charge of +2, by 0.29 eV in PBEsol. Its other charges were started only there, and on another site its levels may differ.", "A shallow level's depth isn't the hybrid's own, since the model takes its mass and permittivity from the study in r²SCAN.", "The remaining notes are on the crystal's structure and ground state.", "With spin–orbit coupling a gap in r²SCAN+rVV10 is usually too narrow, so it needn't be nearer the real one than the gap without."], "caution": "Some of these results are doubtful; see the notes after them.", "values": {"host_band_gap_eV": 0.62, "stable_charges": [2, 1, 0], "further_charges_may_be_stable": true, "transition_levels": [{"charges": "+2/+1", "above_valence_band_eV": 0.62, "below_conduction_band_eV": 0.0, "kind": "shallow donor"}, {"charges": "+1/0", "above_valence_band_eV": 0.62, "below_conduction_band_eV": 0.0, "kind": "shallow donor"}]}, "structure": {"cell": {"a": 9.336, "c": 5.957}, "sites": [["Hg", "8g", 0.1011, 0.2874, 0.4983], ["Be", "2a", 0, 0, 0], ["Se", "2c", 0, 0.5, 0.25], ["Se", "8g", 0.0843, 0.8201, 0.789]], "relaxed_in": "r²SCAN+rVV10", "starting_structure": "a calculated one, made by putting other elements into a structure from the Materials Project or the Crystallography Open Database and relaxing it with the learned potential PET-OMat"}, "ground_state": {"method": "r²SCAN+rVV10", "program": "our DFT code", "energy_above_hull_meV_per_atom": 35, "magnetic_order": "none"}, "notes_on_the_results": {"notes": ["VASP then ran HSE06 on two of the defect's structures and on the perfect cell, with the atoms held. Those are the states that were stable in r²SCAN or might become so, and the hybrid hasn't tested any other charge. The valence-band top is the perfect cell's highest level, moved by r²SCAN's step from its k-point to the true top, and the gap of 0.6 eV is HSE06's by our DFT code. Spin–orbit coupling is left out, and may narrow that gap by up to a few tenths of an eV.", "As the Fermi level rises through the gap, the defect's charge goes from +2 to +1, then 0. (+2/+1) is shallow: no deeper state of its electron was found, and a hydrogen-like model with a calculated band mass of 0.061 free-electron masses binds it by under 0.01 eV. (+1/0) is shallow: no deeper state of its electron was found, and a hydrogen-like model with a calculated band mass of 0.061 free-electron masses binds it by under 0.01 eV. No negative state was found to be stable in the gap.", "Counting from the valence-band top, the study from r²SCAN+rVV10's energies, in the same gap, has (+2/0) at 0.45 eV.", "At a charge of +2, its 4 nearest Hg (at first 2.65 Å away) move about 0.5 Å outwards.", "No run was made at a negative charge, since the search stops where PBEsol shows no level of the defect's own for more electrons, so such a state isn't ruled out.", "With so narrow a gap in r²SCAN the bands are far from parabolic, so the band mass is rough, and so is a shallow level's depth.", "The remaining notes are on the crystal's structure and ground state.", "In r²SCAN+rVV10, a gap as narrow as this crystal's is often half the real one, or less."]}, "run_times": {"this_property": ["Our DFT code, r²SCAN single point, 2 runs (10 atoms): 8 s (32 k-points) and 15 s (160 k-points) on 4 vCPUs (AMD EPYC).", "Our DFT code, r²SCAN single point with band energies (10 atoms, 96 k-points, bands at 91 k-points): 10 s on 16 vCPUs (AMD EPYC).", "Our DFT code, r²SCAN single point with band energies, 2 runs (10 atoms, 96 k-points, bands at 3 k-points): 10 s each on 4 vCPUs (AMD EPYC).", "Our DFT code, HSE06 single point (10 atoms, 81 k-points): 86 s on 16 vCPUs (Intel Xeon).", "Our DFT code, HSE06 single point with band energies (10 atoms, 81 k-points, bands at 3 k-points): 81 s on 16 vCPUs (AMD EPYC).", "Our DFT code, r²SCAN single point with band energies (10 atoms, 81 k-points, bands at 4 k-points): 15 s on 4 vCPUs (Intel Xeon 6975P-C).", "Our DFT code, r²SCAN DFPT permittivity and Born charges with their ground state (10 atoms, 45 k-points): 12 min on 4 vCPUs (Intel Xeon 6975P-C).", "Our DFT code, r²SCAN DFPT Γ-point phonons with their ground state (10 atoms, 45 k-points): 93 min on 4 vCPUs (AMD EPYC).", "pydefect, finite-size charge corrections, 7 runs: 2 s each on 4 vCPUs (Intel Xeon), summing to 14 s.", "Its runs, timed or not, include those on the perfect crystal, and the semilocal search for the defect's structures."]}}